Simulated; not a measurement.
{"reaction": "TiHF3 → TiF2 + HF", "what": "Reductive elimination of H–F from trifluorohydridotitanium, in the gas", "about": "Each species is calculated as one uncharged molecule in vacuum, in its lowest form found, whatever its form in a real solid, liquid or vapour. Molecules are chosen to fill series, and some have never been made.", "series": ["Reductive elimination of H–F from MHF3, in the gas", "Reductive elimination of H–X from TiHX3, in the gas"], "method": {"program": "The DFT code, in Gaussian basis sets, with all electrons and scalar relativity (X2C).", "structures": "Shapes, conformers and spins were searched with the learned potential OrbMol-v2. The lowest few of each spin were then relaxed in PBE0-D3(BJ), which also gave the harmonic vibrations. That used x2c-TZVPPall on C and H, and the energies' basis on other atoms.", "energies": "Single points on those structures, each with a search for lower electronic states, in x2c-TZVPPall (quadruple zeta from K on) with added diffuse functions, and with no counterpoise correction. Open shells are unrestricted, and so is a singlet where that lowers it. Each species has the spin that is lowest in ωB97M-V, which is the main method. ωB97M(2) is a double hybrid. Its second-order term can fail badly for a partly filled d shell, above all in the first row.", "CCSD(T)": "On restricted Hartree–Fock orbitals, in x2c-TZVPPall, plus MP2's change on going to x2c-QZVPPall with added diffuse functions. Hf to Hg instead have cc-pwCVTZ-PP and cc-pwCVQZ-PP, with core potentials. The valence is correlated, with any shells just under it, and the rest is frozen. It isn't extrapolated to a complete basis.", "thermal_terms": "An ideal gas at 1 bar, of rigid rotors with PBE0-D3(BJ)'s unscaled harmonic vibrations. The entropy of modes under about 100 cm⁻¹ is damped by Grimme's formula. Only one conformer counts, so entropies and free energies of floppy molecules are rough. All the methods share these terms, and the spin–orbit shift.", "charges_and_bond_orders": "Intrinsic charges and spin populations come from the DFT code's own form of intrinsic atomic orbitals, and bond orders are Wiberg–Mayer indices in similar orbitals.", "spin_orbit_coupling": "Only degenerate radicals' first-order lowering is counted, from their PBE0 orbitals, or for a free atom from the DFT code's built-in PBE atom."}, "check_against_measurements": "This reaction counts as unchecked, as the check had too few cases like it. On 16 measured enthalpies of reductive elimination (of H2, CH4, SiH4 or a halogen, mostly from groups 13 and 14), ωB97M-V is off by a mean of 11 kJ/mol (3.7%), and passes the marks that were set beforehand.", "check_of_the_search": "Of 139 random reactions that were searched again, with 2.5 times the effort and other random starts, 0 of 263 species and 2 of 32 saddles came out over 4 kJ/mol lower. The largest fall in a barrier was 41 kJ/mol (13%). The reaction enthalpies moved by a mean of 0.1 kJ/mol (0.04%). That leaves out 1 whose repeat hadn't ended.", "products_less_reactants": {"enthalpy_at_298_K_kJ_per_mol": {"ωB97M-V": 277.5, "PBE0-D3(BJ)": 276.0, "r²SCAN-D4": 318.8, "ωB97M(2)": 288.9, "CCSD(T)": 296.0}, "agreement": "The 5 values agree on its sign. They span 43 kJ/mol, or 15% of ωB97M-V's.", "its_parts_kJ_per_mol": {"ωB97M-V electronic energy": 274.1, "spin–orbit shift": 0.0, "PBE0-D3(BJ) zero-point energy": -1.5, "heating to 298 K": 5.0}, "PBE0-D3(BJ)_entropy_at_298_K_J_per_mol_K": 154, "ωB97M-V_Gibbs_energy_at_1_bar_kJ_per_mol": {"298 K": 232, "500 K": 201, "700 K": 171}, "D3(BJ)_dispersion's_part_of_PBE0's_value_kJ_per_mol": 2.9}, "barrier": {"path": "One step, in the reactant's spin, in which a hydrogen moves from the centre to the ligand, which leaves. No other mechanism was searched, and one may be faster. No saddle in the product's spin was searched, nor the crossing to it, so the real rate may be higher or lower by powers of ten.", "no_result": "The learned potential OrbMol-v2 found a saddle point, but neither PBE0-D3(BJ) nor ωB97M-V gave one from it that joins these reactants and products. That doesn't show that there is none."}, "species": [{"species": "TiHF3", "name": "trifluorohydridotitanium", "formula": "HF3Ti", "spin": "singlet", "starts_relaxed": {"by the learned potential": 16, "by DFT, until clearly higher": 3}, "in_PBE0-D3(BJ)": {"bonds_to_the_centre": [{"ligand": "H", "count": 1, "distances_Å": {"Ti–H": 1.673}, "bond_order": 0.86, "relaxed_force_constant_N_per_m": 194, "ligand's_intrinsic_charge_e": -0.26}, {"ligand": "F", "count": 3, "distances_Å": {"Ti–F": 1.74}, "bond_order": 0.91, "relaxed_force_constant_N_per_m": 469, "ligand's_intrinsic_charge_e": -0.45}], "angles_degrees": {"F–Ti–F": [113], "F–Ti–H": [105]}, "centre's_charge_e": {"intrinsic": 1.61, "Bader": 2.3}, "dipole_moment_D": 0.18, "highest_filled_level_eV": -9.75, "orbital_gap_eV": 6.8, "zero_point_energy_kJ_per_mol": 35.3, "entropy_at_298_K_J_per_mol_K": 299, "strongest_harmonic_infrared_bands_[cm⁻¹,km/mol]": [[198, 38], [550, 26], [729, 51], [821, 568], [1843, 179]], "atoms_Å": "Ti 0.000 0.000 0.000; H 1.212 -0.926 -0.686; F 0.652 1.610 0.102; F -0.300 -0.720 1.556; F -1.349 -0.128 -1.093"}}, {"species": "TiF2", "name": "titanium difluoride", "formula": "F2Ti", "spin": "triplet", "⟨S²⟩_in_ωB97M-V": 2.003, "spins_tried": ["singlet", "triplet"], "electronic_energies_of_other_low_spins_over_this_one_kJ_per_mol": {"broken-symmetry singlet (a mixture of spins, with ⟨S²⟩ = 1.00 in ωB97M-V)": {"ωB97M-V": 32.7, "PBE0-D3(BJ)": 40.2, "r²SCAN-D4": 38.0, "ωB97M(2)": 36.6}}, "starts_relaxed": {"by the learned potential": 18, "by DFT, until clearly higher": 6}, "in_PBE0-D3(BJ)": {"bonds_to_the_centre": [{"ligand": "F", "count": 2, "distances_Å": {"Ti–F": 1.79}, "bond_order": 0.79, "relaxed_force_constant_N_per_m": 377, "ligand's_intrinsic_charge_e": -0.56}], "angles_degrees": {"F–Ti–F": [139]}, "centre's_charge_e": {"intrinsic": 1.12, "Bader": 1.47}, "centre's_intrinsic_spin_population": 2.02, "dipole_moment_D": 2.06, "highest_filled_level_eV": -5.77, "orbital_gap_eV": 3.24, "zero_point_energy_kJ_per_mol": 9.0, "entropy_at_298_K_J_per_mol_K": 279, "strongest_harmonic_infrared_bands_[cm⁻¹,km/mol]": [[122, 18], [641, 74], [744, 252]], "atoms_Å": "Ti 0.000 0.000 0.000; F 1.734 0.351 0.274; F -1.392 0.675 -0.901"}}, {"species": "HF", "name": "hydrogen fluoride", "formula": "HF", "smiles": "F", "spin": "singlet"}], "run_times": ["search over shapes, conformers and spins, with the learned potential OrbMol-v2, 3 runs (2 to 5 atoms): 10 to 14 s each on 4 vCPUs (AMD EPYC).", "PBE0-D3(BJ) relaxations and vibrations, in the DFT code, 3 runs (2 to 5 atoms): 4 to 321 s each on 4 vCPUs (AMD EPYC).", "single points in four functionals, with PBE0's charges and bond orders, in the DFT code, 4 runs (2 to 5 atoms): 9 to 82 s each on 4 vCPUs (AMD EPYC).", "CCSD(T) in a triple-zeta basis, and MP2 in a quadruple-zeta one, in the DFT code (5 atoms): 12 s on 8 vCPUs (AMD EPYC).", "CCSD(T) in a triple-zeta basis, and MP2 in a quadruple-zeta one, in the DFT code, 2 runs (2 to 3 atoms): 3 to 40 s each on 4 vCPUs (AMD EPYC).", "search for the saddle point, with the learned potential OrbMol-v2 (5 atoms): 31 s on 4 vCPUs (AMD EPYC).", "PBE0-D3(BJ) saddle search and vibrations, in the DFT code (5 atoms): 580 s on 4 vCPUs (AMD EPYC).", "ωB97M-V saddle search, relaxations and vibrations, in the DFT code (5 atoms): 802 s on 4 vCPUs (AMD EPYC)."]}